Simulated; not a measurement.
{"formula": "HfNiSn", "space_group": "F-43m", "property": "the elastic constants, and the bulk, shear and Young's moduli", "method": {"name": "small strains, starting from the crystal as relaxed in vdW-DF-cx", "program": "VASP 6.6.1", "run_in": "vdW-DF-cx", "as_run": ["VASP strained the relaxed crystal, in vdW-DF-cx."], "in_general": "The cell is strained slightly along each independent direction, its atoms are relaxed, and the elastic constants are read from the stresses, in the ground state's own method and magnetic order. The moduli are Hill's means for a dense polycrystal at 0 K. They say how a perfect crystal gives at first, and nothing of when it yields or breaks. Our DFT code, VASP or ABINIT gives the forces and stresses, and our own scripts fit the constants to them. Outside our DFT code they also relax the atoms, and they correct VASP's stress for its cutoff."}, "notes": ["VASP strained the relaxed crystal, in vdW-DF-cx."], "values": {"bulk_modulus_in_GPa": 140, "shear_modulus_in_GPa": 83, "Young's_modulus_in_GPa": 209}, "structure": {"cell": {"a": 6.044}, "sites": [["Hf", "4a", 0, 0, 0], ["Ni", "4c", 0.25, 0.25, 0.25], ["Sn", "4b", 0.5, 0.5, 0.5]], "relaxed_in": "vdW-DF-cx", "starting_structure": "a calculated one from the Materials Project"}, "notes_on_the_results": {"notes": ["Elastic constants in GPa (atoms relaxed under strains of about 1%): C₁₁ = 263, C₁₂ = 78.3, C₄₄ = 77.9.", "A polycrystal, by Hill's mean: bulk modulus 140 GPa, shear modulus 83.3 GPa, Young's modulus 209 GPa, Poisson's ratio 0.25."]}, "run_times": {"this_calculation": ["The learned potential PET-OMat, finite-difference Hessian to precondition DFT's relaxation, 2 runs (3 atoms): 11 s each on 4 vCPUs (AMD EPYC).", "VASP, vdW-DF-cx relaxation in a fixed cell for the elastic constants, 2 runs (3 atoms, 17×17×17 k-mesh, 2 steps): 6.7 to 7.0 min each on 16 vCPUs (AMD EPYC).", "Together these used 3.7 vCPU-hours."]}}